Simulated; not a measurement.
{"formula": "Li6Ho(BO3)3", "space_group": "P2_1/c", "property": "band gap under pressure", "method": {"name": "r²SCAN, from cells of slightly less and more volume with the shape and atoms relaxed, at 0 K", "program": "our DFT code", "known_error": "In our tests of r²SCAN on nine mostly stiff crystals without moments, the gap's dE/d ln V was on average 1.0 eV from the measured one and its dE/dP 7 meV per GPa, though a soft crystal's error per GPa can be many times that; none of those tests used our PAW files with 4f in the core."}, "notes": ["With 4f held in the core, the band edges are those of the other electrons, and the real crystal may have a 4f level between them.", "The remaining notes are on the crystal's structure and ground state.", "Ho is calculated as trivalent, with its 4f electrons held in the core, so their moment and levels are left out. Its PAW file is pslibrary's, regenerated with an added f projector that was set by agreement with VASP.", "The gap in r²SCAN is usually too narrow, but the 4f levels that are left out, above all Pr's and Tb's, can really lie inside a wide gap, and make the real one narrower still."], "structure": {"cell": {"a": 7.144, "b": 16.285, "c": 6.611, "beta": 105.28}, "sites": [["Li", "4e", 0.0459, 0.03, 0.1705], ["Li", "4e", 0.0609, 0.7049, 0.0457], ["Li", "4e", 0.1936, 0.5347, 0.0557], ["Li", "4e", 0.2154, 0.2058, 0.8657], ["Li", "4e", 0.3643, 0.0531, 0.9166], ["Li", "4e", 0.4291, 0.0037, 0.3236], ["Ho", "4e", 0.4194, 0.6903, 0.8475], ["B", "4e", 0.0599, 0.6155, 0.6892], ["B", "4e", 0.2147, 0.1213, 0.5001], ["B", "4e", 0.4145, 0.6354, 0.3381], ["O", "4e", 0.0363, 0.0884, 0.4141], ["O", "4e", 0.0782, 0.6987, 0.7292], ["O", "4e", 0.1076, 0.0788, 0.9241], ["O", "4e", 0.2237, 0.5685, 0.7711], ["O", "4e", 0.2409, 0.2032, 0.5581], ["O", "4e", 0.3526, 0.6854, 0.1648], ["O", "4e", 0.3818, 0.0744, 0.5401], ["O", "4e", 0.4104, 0.5525, 0.3238], ["O", "4e", 0.491, 0.674, 0.5289]], "relaxed_in": "r²SCAN", "starting_structure": "a measured one from the Crystallography Open Database"}, "values": {"gap_slope_with_pressure_meV_per_GPa": 50.1, "gap_slope_with_log_volume_eV": -4.28, "least_direct_gap_slope_with_log_volume_eV": -4.28, "hydrostatic_bulk_modulus_GPa": 85.5}, "ground_state": {"method": "r²SCAN", "program": "our DFT code", "energy_above_hull_meV_per_atom": 2, "band_gap_eV": 5.42, "magnetic_order_without_4f_moments": "none"}, "notes_on_the_results": {"notes": ["With 2% less and more volume (steps of 0.02 in ln V), and the shape and atoms relaxed, the pressure changes by +1.78 and −1.64 GPa, which is a bulk modulus of 85.5 GPa. Each 1% of volume changes a by 0.32%, b by 0.28% and c by 0.43%, and the angles too.", "The r²SCAN gap changes by +86 meV when squeezed and by −86 meV when stretched, so dE/d ln V is −4.28 eV and dE/dP is 50.1 meV per GPa.", "The gap stays direct, so the least direct gap has nearly the same slope."]}, "run_times": {"this_property": ["Our DFT code, r²SCAN relaxation in a fixed cell, 7 runs (76 atoms, 60 k-points): from 53 s (5 steps) to 2.1 min (6 steps) on 16 vCPUs, summing to 9.0 min.", "Our DFT code, r²SCAN single point with band energies, 3 runs (76 atoms): from 40 s (16 k-points, bands at 28 k-points) to 57 s (16 k-points, bands at 46 k-points) on 16 vCPUs (Intel Xeon), summing to 2.4 min.", "Together these used 3.0 vCPU-hours."]}}